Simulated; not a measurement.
{"formula": "WMnIr6", "space_group": "P4/mmm", "property": "surface energy and work function", "of": {"face": "(1 0 0)", "termination": "half a plane of MnIr, with 2 Ir at 1.37 Å beneath it as cut"}, "method": {"name": "r²SCAN on a slab", "program": "dft", "known_error": "In our r²SCAN tests on four faces of Fe and Ni, work functions were 0.25 to 1.0 eV too low, and Fe's mean surface energy matched measurement; other magnets' are untested."}, "notes": ["The slab was started in the crystal's magnetic order, and no other was tried at the face.", "The surface stress is rough: in our test on one face of a metal, it went from 0.8 to 1.9 N/m with the mesh and the thickness.", "The moments are sizes, for each element's outermost atoms, however deep those lie. Each is within a sphere whose radius is about 0.4 of its atom's shortest bond, so a change in that bond at the face changes the value by that alone.", "The cut leaves half of one plane on each side, and a face that ends in a whole plane can have very different values.", "The cut breaks 28.6 Ir–Ir (2.72 to 2.75 Å), 23.9 Mn–Ir (2.72 to 2.73 Å) and 4.8 W–Ir (2.72 Å) bonds per nm², for the two new faces together.", "The slab is bare and stoichiometric. A learned potential (PET-OMat) chose its cut and starting positions, from which r²SCAN relaxed it. A reconstruction may have been missed, and no other thickness was tried.", "The values leave out spin–orbit coupling.", "The remaining notes are on the crystal's structure and ground state.", "r²SCAN can give a metal moments that are too large, or that the real one lacks, and can choose the wrong order."], "structure": {"cell": {"a": 5.443, "c": 3.85}, "sites": [["W", "1a", 0, 0, 0], ["Mn", "1c", 0.5, 0.5, 0], ["Ir", "2f", 0, 0.5, 0], ["Ir", "4k", 0.2478, 0.2478, 0.5]], "relaxed_in": "r²SCAN", "starting_structure": "a calculated one from the Alexandria database", "slab": {"atoms": 32, "thickness_A": 10.9, "surface_cell": {"a": 5.44, "b": 7.7, "gamma": 90.0}}}, "values": {"surface_energy_J_per_m2": 2.96, "work_function_eV": 4.7, "tensile_surface_stress_averaged_over_directions_N_per_m": 3.0, "outer_atoms_move_out_from_slab_middle_A": {"Mn": -0.04, "Ir": -0.16}, "moment_within_spheres_of_topmost_atoms_μB": {"Mn": 4.09}, "their_moment_within_spheres_in_the_crystal_μB": {"Mn": 3.71}}, "ground_state": {"method": "r²SCAN", "program": "dft", "energy_above_hull_meV_per_atom": 0, "magnetic_order": "ferromagnetic"}, "notes_on_the_results": {"notes": ["Another cut of this face gives 2.92 J/m², as the mean of its two sides."]}, "run_times": {"this_property": ["The learned potential PET-OMat, first guess at the structure, which DFT may not use (8 atoms): 12 s on 4 vCPUs (Intel Xeon).", "The learned potential PET-OMat, screening and relaxations of candidate slabs, 3 runs (at most 96 atoms): from 27 s (1 face) to 2.3 min (13 faces) on 16 vCPUs, summing to 3.3 min.", "r²SCAN relaxation in a fixed cell, 4 runs (spin-polarised, cell with vacuum): from 51 s (32 atoms, 35 k-points, 5 steps) to 1.9 min (40 atoms, 28 k-points, 6 steps) on 16 vCPUs, summing to 4.7 min.", "r²SCAN single point, 8 runs (spin-polarised): from 28 s (8 atoms, 1,700 k-points) to 2.2 min (40 atoms, 60 k-points, cell with vacuum) on 16 vCPUs (Intel Xeon), summing to 8.6 min.", "Together these used 4.4 vCPU-hours.", "These runs were for 4 cuts of its faces together."]}}